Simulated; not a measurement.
{"formula": "TaCr2", "space_group": "Fd-3m", "property": "core-level shift in X-ray photoemission", "of": {"line": "Ta 4f", "reference": "tantalum, in space group 229"}, "method": {"name": "r²SCAN without spin–orbit coupling, with a core electron lifted to the Fermi level on one atom in a supercell of 48 atoms, and the valence electrons relaxed (ΔSCF). Our own script subtracts the reference crystal's result", "program": "VASP 6.6.1", "known_error": "In our tests on 43 lines of metals it missed the measured shifts by 0.3 eV on average, and Pd's and Pt's in intermetallics were about 0.6 too high."}, "notes": ["A positive shift is a higher binding energy than the reference's. The initial-state part is from the level's depth in the ground state, and the screening part is positive where the hole is screened less well than in the reference. Satellites, vibrations and surfaces are left out.", "The level's depth is from the crystal's own cell, and the screening part from two runs of the supercell with the same settings, with the hole and without. There the hole's atom is a species of its own, and the others may have softer PAW files.", "The reference was calculated at its measured structure.", "The remaining notes are on the crystal's structure and ground state.", "r²SCAN puts the magnetic metals Cr, Fe and Co too low in energy beside many of their compounds, so one that has been made can seem unstable, most of all where that element is among its competing phases."], "values": {"binding_energy_from_the_fermi_level_eV": 22.53, "binding_energy_shift_eV": 0.93, "initial_state_part_eV": 0.76, "screening_part_eV": 0.16, "counted_from": "the Fermi level", "reference_counted_from": "the Fermi level"}, "structure": {"origin_choice": 2, "cell": {"a": 6.893}, "sites": [["Ta", "8a", 0.125, 0.125, 0.125], ["Cr", "16d", 0.5, 0.5, 0.5]], "relaxed_in": "r²SCAN", "starting_structure": "a calculated one from the Materials Project"}, "ground_state": {"method": "r²SCAN", "program": "our DFT code", "energy_above_hull_meV_per_atom": 60, "magnetic_order": "none"}, "run_times": {"this_property": ["VASP, r²SCAN ground state with its core levels, 2 runs: 19 s (1 atom, 23×23×23 k-mesh) and 61 s (6 atoms, 10×10×10 k-mesh) on 16 vCPUs (AMD EPYC).", "VASP, r²SCAN ΔSCF core-level binding energy from a ground state and a core-hole run, 2 runs (4×4×4 k-mesh): 5.0 min (27 atoms) and 13 min (48 atoms) on 16 vCPUs.", "Together these used 5.2 vCPU-hours.", "Its runs, timed or not, include those on its reference."]}}